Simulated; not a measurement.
{"formula": "V5S8", "space_group": "C2/m", "property": "a calculation that gave no result", "of": {"calculation": "a fit to the energies of spin orders", "settings": {"transition": "Néel"}}, "method": {"name": "a fit to the energies of spin orders, for the crystal as relaxed in r²SCAN", "program": "The DFT code for the ground state"}, "notes": ["The remaining notes are on the crystal's structure and ground state.", "r²SCAN can choose the wrong magnetic order, or give one to a crystal that really has none."], "caution": "The crystal's structure or ground state is in some doubt; see the notes after the results.", "structure": {"cell": {"a": 11.388, "b": 6.846, "c": 8.058, "beta": 134.02}, "sites": [["V", "2a", 0, 0, 0], ["V", "4h", 0, 0.2804, 0.5], ["V", "4i", 0.2778, 0, 0.0352], ["S", "4i", 0.0141, 0, 0.3186], ["S", "4i", 0.4435, 0, 0.6577], ["S", "8j", 0.21, 0.2457, 0.1675]], "relaxed_in": "r²SCAN", "starting_structure": "a calculated one from the Materials Project"}, "ground_state": {"method": "r²SCAN", "program": "dft", "energy_above_hull_meV_per_atom": 0, "magnetic_order": "antiferromagnetic"}, "notes_on_the_results": {"notes": ["The calculation in r²SCAN gave no ordering temperature. The couplings were to be fitted to the energies of collinear orders. 14 runs were made, in cells of up to 26 atoms, of which 3 are left out, for moments that changed their sizes or directions. The k-meshes have 48 to 96 points. That leaves too few to fix the couplings, so there are no values. Spins that turn over or change size with their order don't follow a Heisenberg model.", "The remaining notes are on the crystal's structure and ground state.", "Only estimates put some other structures of this formula higher, so one may still be lower. They rest partly on a stored DFT result in the DFT code's r²SCAN+rVV10, shifted by a fit to the scale of the DFT code's r²SCAN, and partly on a structure that a learned potential relaxed, and DFT didn't.", "In its magnetic order, a distortion strains the crystal by up to 0.9% and shifts atoms by up to 0.07 Å, which is averaged out in the structure that is given.", "Calculated moments can open a gap as narrow as this crystal's in one that is really a metal, as r²SCAN's do in TaSe₂, though a real gap may also be wider."]}, "run_times": {"this_calculation": ["r²SCAN single point, 14 runs (spin-polarised): from 18 s (13 atoms, 96 k-points) to 3.2 min (26 atoms, 48 k-points) on 16 vCPUs, summing to 12 min."]}}